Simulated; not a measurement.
{"formula": "C4H14N2O7S2Zn", "space_group": "P-1", "property": "effective masses", "method": {"name": "r²SCAN+rVV10 without spin–orbit coupling or phonons, as the bare bands' conductivity masses, averaged over each edge's carriers at 300 K", "program": "The DFT code and BoltzTraP2 26.3.1"}, "notes": ["A carrier's mass is the harmonic mean over directions.", "The distance to the next band is the least at one k-point, among the states within 0.1 eV of the edge.", "Values are capped at 50 mₑ. A heavier mass is only rough, and the interpolation's noise can make it far too light.", "Coordinates of k are in the reciprocal axes of the conventional cell.", "The remaining notes are on the crystal's structure and ground state.", "The gap in r²SCAN+rVV10 is typically 20 to 30% too narrow, by our tests."], "caution": "Some of these results are doubtful; see the notes after them.", "values": {"electron_mass_mₑ": 3.3, "electron_masses_by_direction_mₑ": {"at 24° from the normal to the bc plane": 2.5, "at 16° from [1−11]": 3.7, "at 17° from b": 4.4}, "electron_density_of_states_mass_mₑ": 3.8, "effective_density_of_conduction_states_at_300_K_per_cm3": 1.9e+20, "conduction_bottom_at": "zone-boundary point k = (0, 0.5, 0)", "distance_to_the_next_conduction_band_eV": 0.1, "hole_mass_mₑ": 5.3, "hole_masses_by_direction_mₑ": {"along [1−10]": 1.9, "at 5° from [110]": 33, "normal to the ab plane": "over 50"}, "hole_density_of_states_mass_mₑ": 10, "effective_density_of_valence_states_at_300_K_per_cm3": 7.9e+20, "valence_top_at": "zone-boundary point k = (0, 0, 0.5)", "distance_to_the_next_valence_band_eV": 0.0}, "structure": {"cell": {"a": 7.925, "b": 8.365, "c": 8.698, "alpha": 88.34, "beta": 89.46, "gamma": 64}, "sites": [["N", "2i", 0.0699, 0.3283, 0.0755], ["N", "2i", 0.3893, 0.6682, 0.5661], ["H", "2i", 0.0322, 0.0747, 0.3491], ["H", "2i", 0.0303, 0.4693, 0.2793], ["H", "2i", 0.0764, 0.2318, 0.8548], ["H", "2i", 0.0463, 0.2295, 0.1331], ["H", "2i", 0.1214, 0.9266, 0.7688], ["H", "2i", 0.1507, 0.6163, 0.079], ["H", "2i", 0.1748, 0.4726, 0.8338], ["H", "2i", 0.2141, 0.2894, 0.0713], ["H", "2i", 0.2324, 0.5681, 0.444], ["H", "2i", 0.2645, 0.7451, 0.3488], ["H", "2i", 0.2664, 0.7509, 0.6236], ["H", "2i", 0.4052, 0.4483, 0.6981], ["H", "2i", 0.4667, 0.7393, 0.5485], ["H", "2i", 0.4598, 0.4458, 0.231], ["Zn", "2i", 0.4976, 0.0058, 0.7517], ["C", "2i", 0.0026, 0.6448, 0.0853], ["C", "2i", 0.026, 0.5051, 0.8372], ["C", "2i", 0.3327, 0.6222, 0.4175], ["C", "2i", 0.4977, 0.509, 0.6664], ["O", "2i", 0.0657, 0.8535, 0.7256], ["O", "2i", 0.21, 0.0381, 0.4982], ["O", "2i", 0.3154, 0.9434, 0.8607], ["O", "2i", 0.336, 0.2149, 0.3515], ["O", "2i", 0.325, 0.9324, 0.1421], ["O", "2i", 0.3365, 0.2173, 0.6305], ["O", "2i", 0.42, 0.2917, 1.0035], ["S", "2i", 0.2138, 0.2162, 0.4937], ["S", "2i", 0.37, 0.811, 0.0028]], "relaxed_in": "r²SCAN+rVV10", "starting_structure": "a measured one from the Crystallography Open Database"}, "ground_state": {"method": "r²SCAN+rVV10", "program": "dft", "energy_above_hull_meV_per_atom": 161, "magnetic_order": "none"}, "notes_on_the_results": {"notes": ["Holes, whose edge lies at the zone-boundary point k = (0, 0, 0.5): 1.88 mₑ along [1−10], 32.9 at 5° from [110] and 180 normal to the ab plane, with a harmonic mean of 5.28. Their density-of-states mass, with all bands and valleys, is 9.96 mₑ. At the edge's own wavevector, the next band lies 0.14 eV lower. Among the states within 0.1 eV of the edge, that vertical distance falls to zero."], "on_the_method": {"known_error": "We have no test on bands as narrow as its electrons' and holes', whose masses depend strongly on the functional, and whose real carriers often hop as small polarons."}}, "run_times": {"this_property": ["r²SCAN+rVV10 single point with band energies, 6 runs (60 atoms, 3×3×3 k-mesh): from 13 s (bands at 1 k-point) to 85 s (bands at 267 k-points) on 16 vCPUs (AMD EPYC), summing to 4.9 min.", "BoltzTraP2, band interpolation and Boltzmann transport (60 atoms, 7 bands, 586 irreducible k-points): 7 s on 4 vCPUs (AMD EPYC).", "Together these used 79 vCPU-minutes."]}}